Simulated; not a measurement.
{"formula": "Pd6P", "space_group": "P2_1/c", "property": "electric field gradients and quadrupole couplings", "method": {"name": "r²SCAN", "program": "dft", "known_error": "In our tests on 74 crystals, 83 quadrupole couplings of various elements lay typically 10% from the measured ones, and within 25% four times in five, though small ones can be far off."}, "notes": ["The gradients are for atoms at rest. Vzz is the tensor's principal value of largest size. A site's number counts its element's sites in the structure's order."], "caution": "Some of these results are doubtful; see the notes after them.", "structure": {"cell": {"a": 5.686, "b": 9.524, "c": 8.275, "beta": 110.24}, "sites": [["Pd", "4e", 0.0293, 0.1326, 0.0686], ["Pd", "4e", 0.1206, 0.0807, 0.7514], ["Pd", "4e", 0.2119, 0.1334, 0.435], ["Pd", "4e", 0.2738, 0.6349, 0.0683], ["Pd", "4e", 0.3665, 0.5808, 0.7511], ["Pd", "4e", 0.4589, 0.635, 0.4343], ["P", "4e", 0.3764, 0.2383, 0.2508]], "relaxed_in": "r²SCAN", "starting_structure": "a measured one from the Crystallography Open Database"}, "values": {"sites": {"Pd1": {"Vzz_1e21_V_per_m2": null}, "Pd2": {"Vzz_1e21_V_per_m2": null}, "Pd3": {"Vzz_1e21_V_per_m2": null}, "Pd4": {"Vzz_1e21_V_per_m2": null}, "Pd5": {"Vzz_1e21_V_per_m2": null}, "Pd6": {"Vzz_1e21_V_per_m2": null}, "P": {"Vzz_1e21_V_per_m2": -2.08, "asymmetry": 0.81, "Vzz_axis": "at 48° to its shortest bond (to Pd)"}}}, "ground_state": {"method": "r²SCAN", "program": "dft", "energy_above_hull_meV_per_atom": 0, "magnetic_order": "none"}, "notes_on_the_results": {"notes": ["In 10²¹ V/m², Vzz comes out as +5.84 (asymmetry 0.11) at Pd1, +5.88 (asymmetry 0.16) at Pd2, +4.98 (asymmetry 0.38) at Pd3, +6.23 (asymmetry 0.16) at Pd4, +5.79 (asymmetry 0.07) at Pd5 and +5.62 (asymmetry 0.09) at Pd6. That isn't given as a value, since it's what is left of large parts that cancel, on which our codes have disagreed.", "By Löwdin's projections, P's p orbital along the axis of Vzz holds 1.12 electrons, and the two across it 1.10 each on average. These counts move charge from anions to cations, so they compare only between sites with like neighbours, and to about 0.03 electron. In our tests an imbalance of under 0.2 electron followed the gradient poorly.", "Where the asymmetry is near 1, Vzz's sign and axis say little."]}, "run_times": {"this_property": ["r²SCAN single point with electric field gradients, 2 runs (28 atoms): 50 s (144 k-points) and 60 s (240 k-points) on 16 vCPUs (AMD EPYC).", "r²SCAN single point (28 atoms, 210 k-points): 71 s on 16 vCPUs (AMD EPYC).", "Together these used 48 vCPU-minutes."]}}